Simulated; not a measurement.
{"series": "A molecule parts over two of the surface's atoms (the etchant: HCl; the surface: hydroxylated α-Al₂O₃(1-102), with 4.1 terminal OH and 4.1 bridging OH per nm²; the atoms to which its halves are drawn: Al and OH)", "what_changes": "the proton's relay", "about": "These values are gathered from the members' own records, and the series may have further members that aren't given here. A pair of members is compared in the methods that have both. The methods disagree on it if two put it in opposite orders, each by more than any stated margin, and it's otherwise too close to tell if one is within that margin. Signs are counted likewise. A percentage is null where the mean size is within the margin. Agreement between methods doesn't show that they're right.", "quantities": [{"quantity": "the reaction energy, in eV", "methods_and_checks": ["Plane-wave PAW DFT on slabs in VASP 6.6.1, with no zero-point terms. A learned potential proposed the structures, r²SCAN+rVV10 converged them, and any other method is a single point on those. This sort of step hasn't been checked against measurements. Where 17 saddles from the same search were set against experiments, mostly for small molecules on silicon and metals, r²SCAN+rVV10's energy from the gas was off by 0.38 eV on average (70% of their mean size), and too low in 16. These checks, and any counts of repeated searches, are from calculations in our DFT code, another code. The quickest 26 of 28 steps that were searched afresh in both codes had the same sort of outcome, though in one a search found only a part of the path. Their r²SCAN+rVV10 barriers and other energies differed by a mean 0.018 eV (under 2%), and by at most 0.05 eV but for two reaction energies (0.13 and 0.28 eV), whose searches probably found different products. The other 2 weren't compared. RPBE has no dispersion term, so can put a state that dispersion binds, as it does a large adsorbed molecule, far too high. The methods' agreement is therefore also counted without it. A relay comes back unchanged, so it can't change this energy. Any differences here only show which forms of the surface and the product each case's search found."], "members": [{"member": "H₂O", "note": "Its own record lists a doubt. It's to the lowest product found, which is at another bond or site than the path. The path's own is -0.01 eV in r²SCAN+rVV10.", "r²SCAN+rVV10": -0.34, "HSE06-D3(BJ)": -0.46, "rev-vdW-DF2": -0.31, "RPBE": -0.28}, {"member": "none", "note": "It's to the lowest product found, which is at another bond or site than the path. The path's own is -0.01 eV in r²SCAN+rVV10.", "r²SCAN+rVV10": -0.34, "HSE06-D3(BJ)": -0.47, "rev-vdW-DF2": -0.31, "RPBE": -0.28}], "agreement": {"margin": 0.03, "all methods but RPBE": {"on_each_member's_sign": {"agree": 2, "disagree": 0}, "on_each_pair's_order": {"agree": 0, "disagree": 0, "too_close_to_tell": 1}}, "all methods": {"on_each_member's_sign": {"agree": 2, "disagree": 0}, "on_each_pair's_order": {"agree": 0, "disagree": 0, "too_close_to_tell": 1}}, "HSE06-D3(BJ) against r²SCAN+rVV10": {"on_each_member's_sign": {"agree": 2, "disagree": 0}, "on_each_pair's_order": {"agree": 0, "disagree": 0, "too_close_to_tell": 1}, "mean_difference": -0.125, "mean_absolute_difference_as_percent_of_the_mean_size": 36.8, "mean_absolute_difference_in_changes_between_members_as_percent_of_their_mean_size": null}, "rev-vdW-DF2 against r²SCAN+rVV10": {"on_each_member's_sign": {"agree": 2, "disagree": 0}, "on_each_pair's_order": {"agree": 0, "disagree": 0, "too_close_to_tell": 1}, "mean_difference": 0.03, "mean_absolute_difference_as_percent_of_the_mean_size": 8.8, "mean_absolute_difference_in_changes_between_members_as_percent_of_their_mean_size": null}, "RPBE against r²SCAN+rVV10": {"on_each_member's_sign": {"agree": 2, "disagree": 0}, "on_each_pair's_order": {"agree": 0, "disagree": 0, "too_close_to_tell": 1}, "mean_difference": 0.06, "mean_absolute_difference_as_percent_of_the_mean_size": 17.6, "mean_absolute_difference_in_changes_between_members_as_percent_of_their_mean_size": null}}}]}